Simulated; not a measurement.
{"formula": "Be4Te3Se", "space_group": "P-4m2", "property": "point defect", "of": {"defect": "interstitial Be"}, "method": {"name": "DD-RSH-CAM supercell at one k-point, with the atoms held where r²SCAN left them after a search in PBEsol, and corrected for its size", "program": "VASP 6.6.1, with our DFT code for the band gap and the permittivities, and pydefect 0.10.1 for the correction"}, "notes": ["Charges from +2 to 0 were calculated, in a supercell of 64 atoms whose images lie 11.1 Å apart. There, at one mean-value k-point, away from Γ, VASP relaxed seven defect structures with PBEsol, and then, with r²SCAN, the best at each charge that the defect held. A relaxation stops, often at its first step in the second functional, once it is predicted to gain under 4 meV more in the first or 8 meV in the second, and that gain is counted. One that runs out of steps may have up to 50 meV left. The size correction (after Kumagai and Oba) uses a static permittivity of 8.1 to 8.2 by axis.", "Each charge's spin was chosen at a k-point that splits degenerate levels, and in PBEsol unless another came close there, so a higher one may be the true one. Only its likeliest places were calculated, so a lower one may have been missed. Only the nearest neighbours are listed, so longer bonds may be left out.", "The remaining notes are on the crystal's structure and ground state.", "The gap in r²SCAN is typically 20 to 30% too narrow, by our tests.", "With spin–orbit coupling a gap in r²SCAN is usually too narrow, so it needn't be nearer the real one than the gap without."], "caution": "Some of these results are doubtful; see the notes after them.", "values": {"host_band_gap_eV": 2.9, "stable_charges": [2, 1, 0], "further_charges_may_be_stable": true, "transition_levels": [{"charges": "+2/+1", "above_valence_band_eV": 1.49, "below_conduction_band_eV": 1.42}, {"charges": "+1/0", "above_valence_band_eV": 1.98, "below_conduction_band_eV": 0.93}]}, "structure": {"cell": {"a": 3.92, "c": 11.049}, "sites": [["Be", "2g", 0, 0.5, 0.13], ["Be", "2g", 0, 0.5, 0.6103], ["Te", "1a", 0, 0, 0], ["Te", "2f", 0.5, 0.5, 0.2595], ["Se", "1d", 0, 0, 0.5]], "relaxed_in": "r²SCAN", "starting_structure": "a calculated one, made by putting other elements into a structure from the Materials Project or the Crystallography Open Database and relaxing it with the learned potential PET-OMat"}, "ground_state": {"method": "r²SCAN", "program": "our DFT code", "energy_above_hull_meV_per_atom": 28, "magnetic_order": "none"}, "notes_on_the_results": {"notes": ["VASP then ran DD-RSH-CAM on three of the defect's structures and on the perfect cell, with the atoms held. Those are the states that were stable in r²SCAN or might become so, and the hybrid hasn't tested any other charge. The valence-band top is the perfect cell's highest level, moved by r²SCAN's step from its k-point to the true top, and the gap of 2.9 eV is DD-RSH-CAM's by our DFT code. These values leave out spin–orbit coupling, which narrows the ground state's gap by 0.28 eV. DD-RSH-CAM's share of exact exchange falls from 100% at short range to 15% at long range, which is the inverse of the crystal's electronic permittivity, and is half way between at 0.4 Å.", "As the Fermi level rises through the gap, the defect's charge goes from +2 to +1, then 0. (+2/+1) lies 1.49 eV above the valence-band top and 1.42 eV below the conduction-band bottom. (+1/0) lies 1.98 eV above the valence-band top and 0.93 eV below the conduction-band bottom. No negative state was found to be stable in the gap.", "Counting from the valence-band top, the study from r²SCAN's energies, in HSE06's gap of 2.6 eV, has (+2/+1) at 1.36 eV; (+1/0) at 1.89 eV. That puts (+2/+1) 1.27 eV and (+1/0) 0.74 eV below HSE06's conduction-band bottom.", "At a charge of +2, it has 4 Te at 2.46 Å and 6 Be at 2.82 to 2.97 Å. At a charge of +1, with one unpaired electron and 48% of the atoms' spin on one Be, it has 4 Be at 2.42 to 2.47 Å and 6 Te at 2.77 to 2.90 Å. At a charge of 0, it has 4 Be at 2.36 to 2.41 Å and 3 Te at 2.80 to 2.87 Å.", "No run was made at a negative charge, since the search stops where PBEsol shows no level of the defect's own for more electrons, so such a state isn't ruled out."], "on_the_method": {"known_error": "This sort of defect wasn't checked systematically, but donors' levels deeper than 0.1 eV were 0.4 eV from measured ones on average, and anion vacancies' 0.2 eV."}}, "run_times": {"this_property": ["Our DFT code, r²SCAN DFPT permittivity and Born charges with their ground state (8 atoms, 100 k-points, further k-points of its own for the field's response): 52 s on 4 vCPUs (AMD EPYC).", "Our DFT code, RPA@r²SCAN dielectric matrix at one q-point with its ground state (8 atoms, 4 k-points, 708 empty bands, 150 eV screening cutoff): 9 s on 16 vCPUs (AMD EPYC).", "Our DFT code, DD-RSH-CAM single point (8 atoms, 50 k-points): 30 s on 16 vCPUs (AMD EPYC).", "Our DFT code, DD-RSH-CAM's screened stand-in single point with band energies (8 atoms, 50 k-points, bands at 3 k-points): 43 s on 16 vCPUs (AMD EPYC).", "Our DFT code, r²SCAN single point (8 atoms, 50 k-points): 6 s on 4 vCPUs (AMD EPYC).", "Our DFT code, HSE06 single point with band energies (8 atoms, 50 k-points, bands at 3 k-points): 40 s on 16 vCPUs (AMD EPYC).", "Our DFT code, r²SCAN single point with band energies (8 atoms, 128 k-points, bands at 4 k-points): 10 s on 4 vCPUs (AMD EPYC).", "Our DFT code, r²SCAN DFPT Γ-point phonons, permittivity and Born charges with their ground state (8 atoms, 100 k-points, further k-points of its own for the field's response): 30 s on 16 vCPUs (AMD EPYC).", "pydefect, finite-size charge corrections, 9 runs: 3 s each on 4 vCPUs (AMD EPYC), summing to 27 s.", "Its runs, timed or not, include those on the perfect crystal, and the semilocal search for the defect's structures."]}}